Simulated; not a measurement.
{"formula": "Sr7ZrN6", "space_group": "Pbcn", "property": "refractive index and optical absorption", "method": {"name": "r²SCAN by independent particles, moved to HSE06's gap, without excitons, local fields, phonons or spin–orbit coupling", "program": "dft", "known_error": "In our tests on 54 crystals with direct gaps over 1.2 eV, it missed the refractive index measured below the gap by 3% on average, while Abbe numbers were about a quarter too high, and absorption near the edge was often only half the measured."}, "notes": ["The onsets share the error of HSE06's gap. In our tests on 150 semiconductors to which it gave 1 to 4 eV, HSE06 missed the measured gap by 0.3 eV on average, and was up to about 1 eV too narrow in ionic ones.", "The remaining notes are on the crystal's structure and ground state.", "The gap in r²SCAN is typically 20 to 30% too narrow, by our tests."], "caution": "Some of these results are doubtful; see the notes after them.", "values": {"refractive_index_at_long_wavelengths": 2.38, "electronic_permittivity": 5.67, "refractive_index_at_589_nm": 2.62, "refractive_index_at_589_nm_by_polarisation": {"along a": 2.63, "along b": 2.62, "along c": 2.6}, "birefringence_at_long_wavelengths": 0.028, "birefringence_at_589_nm": 0.025, "abbe_number": null, "onset_of_direct_absorption_at_1_per_μm_eV": 2.29, "onset_above_band_gap_eV": 0.34, "onset_of_direct_absorption_at_10_per_μm_eV": 3.08, "direct_absorption_at_589_nm_per_μm": 0.34, "efficiency_of_an_ideal_solar_cell_0.5_μm_thick_by_direct_absorption_percent": 15.7}, "structure": {"cell": {"a": 12.147, "b": 6.765, "c": 13.866}, "sites": [["Sr", "4c", 0, 0.0318, 0.25], ["Sr", "8d", 0.0399, 0.2252, 0.5111], ["Sr", "8d", 0.2178, 0.3895, 0.116], ["Sr", "8d", 0.2309, 0.3462, 0.87], ["Zr", "4c", 0, 0.5331, 0.25], ["N", "8d", 0.0829, 0.3461, 0.3434], ["N", "8d", 0.1208, 0.2791, 0.6913], ["N", "8d", 0.1603, 0.0999, 0.9955]], "relaxed_in": "r²SCAN", "starting_structure": "a calculated one from the Materials Project"}, "ground_state": {"method": "r²SCAN", "program": "dft", "energy_above_hull_meV_per_atom": 28, "magnetic_order": "none"}, "notes_on_the_results": {"notes": ["Every transition is moved up by 0.48 eV, which makes the least direct gap 1.95 eV, as in HSE06. That is also its band gap.", "The transition across r²SCAN's least direct gap, at Γ, is weak: its Kane energy 2|p|²/m is 0.19 eV, as a mean over polarisations (0.58 along a, 0.00 along b and 0.00 along c). That is summed over the 3 transitions within about 0.03 eV of the lowest. The first transition at that point whose mean Kane energy is 1 eV or more lies 1.38 eV higher.", "Direct absorption that is under 1 per μm, but can still matter in a thick piece, begins at the least direct gap of 1.95 eV.", "Some polarisation reaches 1 per μm at 2.14 eV, and at 2.35 eV all of them do, a spread of 0.21 eV. By axis, it is first reached at 2.14 eV along a, 2.29 eV along b and 2.35 eV along c.", "Up to 9 eV, the mean ε₂, smoothed by 0.1 eV, has a peak of 7.9 at 4.3 eV.", "Light of 589 nm lies above the direct gap, so the index there is the real part of a complex one, which we haven't tested and which can change fast with the wavelength. The mean index rises by 0.2066 from 656 to 486 nm, for an Abbe number of 7.8, which doesn't count, since the crystal absorbs at or near those wavelengths.", "Sunlight (AM1.5G) offers 15.6 mA/cm² above the band gap of 1.95 eV, of which a film 500 nm thick on a mirror, with no reflection at its front, absorbs 10.4. With only the radiative loss of a perfect absorber with that gap, a film's efficiency would be 15.7%."]}, "run_times": {"this_property": ["HSE06 single point with band energies (56 atoms, 4 k-points, bands at 6 k-points): 47 s on 32 vCPUs (AMD EPYC).", "r²SCAN single point with independent-particle optics (56 atoms, 16 k-points, 8-point k-mesh for the optics, 601 bands, k·p interpolation between the k-points): 1.9 min on 16 vCPUs (AMD EPYC).", "r²SCAN single point with independent-particle optics (56 atoms, 16 k-points, 1 k-point for the optics, 238 empty bands): 76 s on 16 vCPUs (Intel Xeon).", "Together these used 77 vCPU-minutes."]}}